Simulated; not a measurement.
{"formula": "TiTa3W4", "space_group": "Immm", "property": "plasma frequency and Fermi velocity", "method": {"name": "r²SCAN", "program": "The DFT code and BoltzTraP2 26.3.1", "known_error": "In our tests on 28 metals, its plasma frequencies missed the measured ones by 13% in the median and were mostly too high, most of all in the magnets Fe and FeSn, at 1.7 and 2.6 times the measured."}, "notes": ["BoltzTraP2 interpolated the bands from 613 irreducible k-points. The sums over the Fermi surface are at 300 K, without spin–orbit coupling. The plasma frequency is Drude's, unscreened. All electrons are taken to have one mean free path λ, which isn't calculated. Correlations that make electrons heavier are left out."], "values": {"plasma_frequency_eV": 5.97, "rms_fermi_velocity_1e5_m_per_s": 4.96, "resistivity_times_mean_free_path_1e-16_ohm_m2": 7.38, "lowest_plasma_frequency_eV": 4.76, "highest_plasma_frequency_eV": 6.64, "resistivity_times_mean_free_path_along_best_axis_1e-16_ohm_m2": 6.09, "resistivity_times_mean_free_path_along_worst_axis_1e-16_ohm_m2": 11.3}, "structure": {"cell": {"a": 4.525, "b": 4.541, "c": 12.948}, "sites": [["Ti", "2a", 0, 0, 0], ["Ta", "2c", 0.5, 0.5, 0], ["Ta", "4j", 0.5, 0, 0.3723], ["W", "4i", 0, 0, 0.2488], ["W", "4j", 0.5, 0, 0.1294]], "relaxed_in": "r²SCAN", "starting_structure": "a calculated one from the Alexandria database"}, "ground_state": {"method": "r²SCAN", "program": "dft", "energy_above_hull_meV_per_atom": 66, "magnetic_order": "none"}, "notes_on_the_results": {"notes": ["The plasma frequency is 6.64 eV along b, 6.36 along a and 4.76 along c, with a root mean square of 5.97. On their own k-mesh, these sums have 0.92 states per eV and atom at the Fermi level.", "The resistivity times λ is 6.09 × 10⁻¹⁶ Ω m² along b, 6.51 along a and 11.3 along c, with a harmonic mean of 7.38."]}, "run_times": {"this_property": ["r²SCAN single point with band energies (8 atoms, 432 k-points, bands at 110 k-points): 21 s on 4 vCPUs (AMD EPYC).", "r²SCAN single point with band energies, 4 runs (8 atoms, 432 k-points): from 8 s (bands at 258 k-points) to 17 s (bands at 320 k-points) on 16 vCPUs (AMD EPYC), summing to 46 s.", "BoltzTraP2, band interpolation and Boltzmann transport, 3 runs (8 atoms, 9 bands): from 10 s (258 irreducible k-points) to 13 s (110 irreducible k-points) on 4 vCPUs (Intel Xeon), summing to 33 s.", "Together these used 16 vCPU-minutes."]}}